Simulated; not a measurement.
{"formula": "NdCoGa", "space_group": "Pnma", "property": "Bader charges", "method": {"name": "r²SCAN, with Bader's analysis of the density", "program": "our DFT code", "known_error": "In our tests on ten compounds of lanthanides with 4f in the core, our DFT code's charge on the lanthanide was 0.03 to 0.08 e higher than VASP's, and no other element's differed by more."}, "notes": ["A Bader charge is not an oxidation state: in a salt it's usually smaller, and in an alloy it also counts how the atoms share the space.", "Our own script averages the atoms' charges, and gives any maximum of the density on a bond between two like atoms of a non-metal or metalloid to those atoms.", "Electrons between the atoms, as in an electride, count as an atom's unless the density has a maximum there.", "The remaining notes are on the crystal's structure and ground state.", "Nd is calculated as trivalent, with its 4f electrons held in the core, so their moment and levels are left out. Its PAW file is pslibrary's, regenerated with an added f projector that was set by agreement with VASP.", "r²SCAN puts the magnetic metals Cr, Fe and Co too low in energy beside many of their compounds, so one that has been made can seem unstable, most of all where that element is among its competing phases.", "A non-collinear magnetic order, of which none was calculated, may be lower.", "r²SCAN can give a metal moments that are too large, or that the real one lacks, and can choose the wrong order."], "caution": "The crystal's structure or ground state is in some doubt; see the notes after the results.", "values": {"mean_charges_e": {"Nd": 1.26, "Co": -0.62, "Ga": -0.64}, "mean_basin_volumes_Å3": {"Nd": 20.6, "Co": 17.4, "Ga": 20.4}}, "structure": {"cell": {"a": 7.536, "b": 4.557, "c": 6.794}, "sites": [["Nd", "4c", 0.0352, 0.25, 0.1857], ["Co", "4c", 0.3587, 0.25, 0.9321], ["Ga", "4c", 0.187, 0.25, 0.615]], "relaxed_in": "r²SCAN", "starting_structure": "a calculated one from the Materials Project"}, "ground_state": {"method": "r²SCAN", "program": "our DFT code", "energy_above_hull_meV_per_atom": 75, "magnetic_order_without_4f_moments": "antiferromagnetic"}, "repeats": [{"of": "Bader's analysis", "report": ["The program critic2 divided VASP's r²SCAN density of our DFT code's structure among the atoms by Bader's method.", "Bader charges, in e, as each element's mean: Nd +1.22, Co −0.60 and Ga −0.62.", "The f projector that our DFT code uses for Nd was set by agreement with VASP, so the two codes aren't wholly independent here."]}], "notes_on_the_results": {"notes": ["The remaining notes are on the crystal's structure and ground state.", "The crystal's relaxation moved far from the starting structure.", "In its magnetic order, a distortion shifts atoms by up to 0.01 Å, which is averaged out in the structure that is given."]}, "run_times": {"this_property": ["Our DFT code, r²SCAN single point with Bader charges (24 atoms, 200 k-points, spin-polarised): 2.4 min on 16 vCPUs (AMD EPYC)."]}}